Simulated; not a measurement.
{"formula": "Cr3Si", "space_group": "Pm-3n", "property": "magnetic ground state among collinear orders", "method": {"name": "r²SCAN", "program": "dft", "known_error": "On metals of V to Ni other than oxides and halides in our tests, it told rightly whether a magnet has a net moment or is an antiferromagnet in 82 of 96, made strong magnets' net moments 14% too large on average, and gave moments to 13 of 22 that have no magnetic order."}, "notes": ["The moments are spins alone, and a site's is that within a sphere whose radius is about 0.4 of its atom's shortest bond.", "r²SCAN can give a metal moments that are too large, or that the real one lacks, and can choose the wrong order."], "caution": "Some of these results are doubtful; see the notes after them.", "values": {"magnetic_order": "antiferromagnetic", "kind_of_order_is_decided_in_this_method": true, "net_moment_μB_per_formula_unit": 0.0, "site_moments_μB": {"Cr": [1.01, -1.01]}, "list_of_orders": [{"order": "the ground state's order (spins opposed in all of the Cr–Cr pairs at 2.24 Å, half at 2.74 Å and none at 4.48 Å)", "energy_meV_per_magnetic_atom": -4.2}, {"order": "spins opposed in all of the Cr–Cr pairs at 2.24 Å and none at 4.48 Å (0.8 μB on only 1/3 of the Cr)", "energy_meV_per_magnetic_atom": -1.9}, {"order": "spins opposed in all of the Cr–Cr pairs at 2.24 Å and 2/3 at 4.48 Å (0.8 μB on only 1/3 of the Cr)", "energy_meV_per_magnetic_atom": -0.9}, {"order": "no moments", "energy_meV_per_magnetic_atom": 0}]}, "structure": {"cell": {"a": 4.509}, "sites": [["Cr", "6c", 0.25, 0, 0.5], ["Si", "2a", 0, 0, 0]], "relaxed_in": "r²SCAN", "starting_structure": "a measured one from the Crystallography Open Database"}, "ground_state": {"method": "r²SCAN", "program": "dft", "energy_above_hull_meV_per_atom": 0}, "notes_on_the_results": {"notes": ["By their coarse meshes of k-points, the list's energies can be several meV off.", "Learned potentials relaxed some other structures of this formula and put them higher, and DFT didn't calculate them, so one may still be lower.", "Spins are opposed in all of the Cr–Cr pairs at 2.25 Å and in half at 2.76 Å. The spins form alternating (111) layers, 1.3 Å apart.", "This is the lowest state found from 17 collinear starts. The list's distances and energies, per Cr, are from rougher runs with fewer k-points, on the structure relaxed from parallel spins. With the two compared states relaxed and with the full k-points, this state lies 8.0 meV per Cr below the state without moments.", "In its magnetic order, a distortion strains the crystal by up to 0.4%, which is averaged out in the structure that is given."]}}